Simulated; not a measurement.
{"formula": "MgZn7O8", "space_group": "P3m1", "property": "point defect", "of": {"defect": "Ce on Zn's site", "site": ["Zn", "1b", "1/3", "2/3", 0.4987]}, "method": {"name": "r²SCAN supercell at one k-point, searched from several starting structures in PBEsol, corrected for its size, and set against HSE06's band edges", "program": "VASP 6.6.1, with our DFT code for the band edges and the permittivity, and pydefect 0.10.1 for the correction", "known_error": "Levels of a 4f shell weren't checked against measurement, but in r²SCAN Eu's lay 1.1 and 2.9 eV nearer the valence band, in two crystals, than an empirical model of spectra puts them; formation energies were 0.5 eV off for Schottky and Frenkel pairs, nearly all in halides, and a like calculation of neutral oxygen vacancies was 0.8 eV off."}, "notes": ["Where Ce has a partly filled d or f shell, its levels are less sure, since r²SCAN misplaces such a shell. Spin–orbit coupling is left out, though it is strong in the f shell of Ce.", "The remaining notes are on the crystal's structure and ground state.", "The gap of an oxide of Zn, Cd, In or tetravalent Sn in r²SCAN is often half the real one."], "caution": "Some of these results are doubtful; see the notes after them.", "structure": {"cell": {"a": 6.478, "c": 5.199}, "sites": [["Mg", "1a", 0, 0, 0], ["Zn", "1b", "1/3", "2/3", 0.4987], ["Zn", "3d", 0.5007, 0.4993, 0.998], ["Zn", "3d", 0.8332, 0.1668, 0.5005], ["O", "1a", 0, 0, 0.3792], ["O", "1b", "1/3", "2/3", 0.8799], ["O", "3d", 0.5001, 0.4999, 0.3796], ["O", "3d", 0.8342, 0.1658, 0.8809]], "relaxed_in": "r²SCAN", "starting_structure": "a calculated one from the Materials Project"}, "values": {"host_band_gap_eV": 2.82, "stable_charges": [2, 1, 0], "further_charges_may_be_stable": true, "transition_levels": [{"charges": "+2/+1", "above_valence_band_eV": 1.71, "below_conduction_band_eV": 1.1}, {"charges": "+1/0", "above_valence_band_eV": null, "below_conduction_band_eV": null}], "formation_energy_with_fermi_level_at_valence_band_top_eV": {"+2": -2.78, "+1": -1.07, "0": null}, "formation_energy_with_fermi_level_in_mid_gap_eV": 0.03, "growth_for_these_energies": {"favours_the_defect": "most", "chemical_potentials_from_elements_at_0_K_eV": {"Ce": -4.61, "Zn": 0.0}, "in_equilibrium_with": ["the phases into which the crystal would decompose, in its place", "elemental Zn", "solid MgO from the Materials Project", "solid Ce₁₁O₂₀ from the Materials Project"]}, "unpaired_electrons": {"+2": 0, "+1": 1}, "capture_of_a_carrier": {"charge_before": 1, "captures": "hole", "zero_phonon_line_eV": 1.71, "relaxation_energy_eV": 0.5, "mean_phonon_energy_meV": 63, "huang_rhys_factor": 8.0, "classical_barrier_to_nonradiative_capture_eV": 0.72, "emission_peak_if_radiative_eV": 1.21, "emission_width_at_300_K_eV": 0.46}}, "ground_state": {"method": "r²SCAN", "program": "our DFT code", "energy_above_hull_meV_per_atom": 12, "magnetic_order": "none"}, "notes_on_the_results": {"notes": ["Charges from +2 to −2 were calculated, in a supercell of 96 atoms whose images lie 10.4 Å apart. There, at one mean-value k-point, away from Γ, VASP relaxed 19 defect structures with PBEsol, and then, with r²SCAN, the best at each charge that the defect held. A relaxation stops, often at its first step in the second functional, once it is predicted to gain under 4 meV more in the first or 8 meV in the second, and that gain is counted. One that runs out of steps may have up to 50 meV left. The size correction (after Kumagai and Oba) uses a static permittivity of 8.2 to 9.1 by axis. Of three sites it is on the one that is lowest at a charge of +2, by 0.11 and 0.13 eV in PBEsol. Its other charges were started only there, and on another site its levels may differ.", "Aligned by the mean electrostatic potential, HSE06's valence-band top lies 0.92 eV below r²SCAN's, and its conduction-band bottom 0.36 eV above r²SCAN's, whose gap is 1.54 eV with the supercell's settings. Unless it is said below, a deep level stays put while those edges move, so its depth changes by that edge's shift.", "The level (+1/0) isn't given: a further electron may well be held like the one before it, but this method can't show how deeply. It isn't known whether the defect can turn negative.", "At a charge of +2, it has 4 O at 2.13 to 2.19 Å, where Zn had 4 O at 1.97 Å. At a charge of +1, with one unpaired electron and 96% of the atoms' spin on one Ce, it has 4 O at 2.20 to 2.25 Å, where Zn had 4 O at 1.97 Å.", "These energies put the crystal 12 meV per atom above its competing phases of other formulas, which is within the functional's error, so it is taken as level with them, which narrows the chemical potentials' range or fixes them.", "At a charge of +1 the defect can capture a hole from the valence-band top, which frees 1.71 eV. The atoms then move, by 1.1 amu^½ Å in mass-weighted distance, and give 0.50 eV to phonons, so the emission peaks at 1.21 eV. Of that relaxation, 0.23 eV is the correction for the cell's size, mostly for the ions' polarisation beyond it. The motion and its forces are only those within the cell. By the forces that set off that motion, the phonons' mean energy is 63 meV, and so the Huang–Rhys factor is 8.0. That makes the band 0.42 eV wide at half its height in the cold, and 0.46 eV at 300 K. The two states' parabolas cross 0.72 eV up, which is the classical barrier to capture without light. Any error in HSE06's gap passes into these energies. Stiff modes rule the phonons' mean energy, so the Huang–Rhys factor is a lower bound. This isn't the light of a transition within Ce's own d or f shells, which wasn't calculated. In our tests in GaN, this method's emission peaks were 0.15 to 0.9 eV too low.", "These further numbers aren't settled. By r²SCAN's own states, at +2, +1 and 0, (+1/0) lies 1.18 eV inside the conduction band. A carrier in a wide orbital is counted from its band edge there, and moves with it from r²SCAN to HSE06. The energy of so spread an electron depends on the cell. At its one k-point, the perfect crystal's lowest empty level lies 0.74 eV above the conduction-band bottom.", "These numbers aren't settled, and are only for information. With the Fermi level at the valence-band top, the formation energy came out at 1.70 eV or less at a charge of 0. A bound isn't a run's energy, but that of the next charge with a weakly bound carrier added.", "O₂ is taken as no richer than at 1000 K and 1 bar, and all else is at 0 K. With the Fermi level less than 1.39 eV above the valence-band top its energy is below zero, so it would form until it had pushed the Fermi level back.", "Only the nearest neighbours are listed, so longer bonds may be left out. HSE06 often makes so wide a gap too narrow, by a few tenths of an eV or, in the widest, by over 2 eV, so levels may lie further from one edge or both than is given, and one just inside the true gap may be missed. The edges' error also passes into the formation energies of charged states, and of those with a shallow or localised carrier."]}, "run_times": {"this_property": ["Our DFT code, r²SCAN single point (16 atoms, 60 k-points): 10 s on 4 vCPUs (Intel Xeon 6975P-C).", "Our DFT code, HSE06 single point (16 atoms, 60 k-points): 25 s on 16 vCPUs (AMD EPYC).", "Our DFT code, r²SCAN single point with band energies (16 atoms, 150 k-points, bands at 4 k-points): 10 s on 4 vCPUs (AMD EPYC).", "Our DFT code, r²SCAN DFPT Γ-point phonons, permittivity and Born charges with their ground state (16 atoms, 150 k-points, further k-points of its own for the field's response): 1.8 min on 16 vCPUs (Intel Xeon).", "pydefect, finite-size charge corrections, 17 runs: 2 to 4 s each on 4 vCPUs (AMD EPYC), summing to 47 s.", "Its runs, timed or not, include those on the perfect crystal, and any on an element, but not those behind its hull of competing phases."]}}